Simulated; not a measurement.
{"formula": "In2Se3", "space_group": "I4_1md", "property": "piezoelectric response", "method": {"name": "r²SCAN+rVV10, from the Berry phases and stresses of strained cells, the Born charges and the vibrations at Γ, at 0 K, with the response to a field in r²SCAN", "program": "dft", "known_error": "In our tests of r²SCAN on three crystals like wurtzite, d₃₃ was 2 to 20% from the measured one, and a soft crystal's coefficients, or those whose electrons' and atoms' parts largely cancel, can be much further off."}, "notes": ["The coefficients are the independent ones of one domain, in Voigt's notation, with x along a and y in the plane of a and b. e is for a held strain, and d for a free crystal. Both change sign in the inverted crystal.", "The remaining notes are on the crystal's structure and ground state.", "The gap in r²SCAN+rVV10 is typically 20 to 30% too narrow, by our tests."], "caution": "The crystal's structure or ground state is in some doubt; see the notes after the results.", "structure": {"cell": {"a": 7.512, "c": 11.767}, "sites": [["In", "8b", 0, 0.2358, 0], ["Se", "4a", 0, 0, 0.616], ["Se", "8b", 0, 0.2417, 0.2204]], "relaxed_in": "r²SCAN+rVV10", "starting_structure": "a calculated one from the Alexandria database"}, "values": {"largest_longitudinal_e_C_per_m2": 0.15, "largest_longitudinal_d_pC_per_N": 5.2, "largest_shear_d_pC_per_N": 11.2, "size_of_hydrostatic_d_pC_per_N": 2.0, "largest_longitudinal_g_mV_m_per_N": 80.2, "largest_thickness_coupling_k2_percent": 0.9, "largest_shear_thickness_coupling_k2_percent": 2.2, "largest_clamped_film_e31f_C_per_m2": 0.18, "largest_harvesting_figure_GPa": 0.51, "e_C_per_m2": {"e15": -0.14, "e31": -0.15, "e33": 0.1}, "d_pC_per_N": {"d15": -11.2, "d31": -3.6, "d33": 5.2}, "elastic_constants_GPa": {"C11": 44.9, "C12": 9.7, "C13": 8.2, "C33": 31.2, "C44": 12.1, "C66": 2.9}}, "ground_state": {"method": "r²SCAN+rVV10", "program": "dft", "energy_above_hull_meV_per_atom": 46, "magnetic_order": "none"}, "notes_on_the_results": {"notes": ["The longitudinal e is largest in size along any direction 59° from c, at −0.15 C/m². Of that, +0.13 comes from the electrons with the atoms held, and −0.28 from the atoms' shifts.", "A plate's most nearly longitudinal thickness vibration has a coupling k² of up to 0.9%, with the plate's normal along (x, y, z) = (0.61, 0.61, 0.52). Along it, the static permittivity with the cell held is 8.3, and the stiffness against stretching is 31 GPa. A shear thickness vibration's k² is up to 2.2%, with the normal along (x, y, z) = (0.35, 0.35, 0.87). Its motion is along (x, y, z) = (0.61, 0.61, −0.50), with an e of 0.13 C/m² in size and a stiffness at zero field of 11.5 GPa. The static permittivity along that normal is 7.5.", "In a film that its substrate holds in the plane, the transverse coefficient e₃₁,f, which is the charge on its faces for a stretch in the plane, is up to 0.18 C/m² in size, with the film's normal along c. With that normal, e₃₁,f is −0.18 C/m² for any stretch in the plane. Of the −0.18, +0.32 comes from the electrons with the atoms held, and −0.50 from the atoms' shifts, to which the vibration at 195 cm⁻¹ (72% Se and 28% In, by kinetic energy) gives −0.56. The harvesting figure e₃₁,f²/ε is up to 0.51 GPa, with the normal along c, where the film's relative permittivity is 7.2.", "In size, the largest longitudinal d is 5.2 pC/N, along c. The largest voltage coefficient g of a plate with electrodes on its faces, which is d over the free crystal's permittivity, both along its normal, is 80.2 mV m/N, along c. The largest shear coefficient of any cut is 11.2 pC/N in size, with the field along any direction normal to c, and the shear in a plane that contains the field. The hydrostatic coefficient, which is the polarisation that an equal pressure on all sides gives, is 2.0 pC/N in size. For a field along the polar axis, in whichever sense gives the larger result, the least of the three principal strain coefficients is −3.6 pC/N.", "The remaining notes are on the crystal's structure and ground state.", "The crystal lies 46 meV per atom above another structure of this formula, one built by analogy with a form of In₂S₃, in space group I4_1/amd.", "Another structure of this formula, a measured one (COD 2106380) in space group P6_1, lies 42 meV per atom below the crystal."]}, "run_times": {"this_property": ["r²SCAN+rVV10 finite-difference Γ-point phonons with their ground state (10 atoms, 75 k-points): 72 s on 16 vCPUs (AMD EPYC).", "r²SCAN DFPT permittivity and Born charges with their ground state (10 atoms, 75 k-points, further k-points of its own for the field's response): 37 s on 16 vCPUs (AMD EPYC).", "r²SCAN+rVV10 single point with Berry-phase polarisation, 3 runs (10 atoms, 5×5×5 k-mesh): 26 to 33 s each on 4 vCPUs (AMD EPYC), summing to 91 s.", "r²SCAN+rVV10 single point with Berry-phase polarisation, 2 runs (10 atoms, 5×5×5 k-mesh): 12 to 15 s each on 16 vCPUs (AMD EPYC).", "Together these used 42 vCPU-minutes."]}}